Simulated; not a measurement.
{"material": "rutile TiO₂, as a (101) film at −1% biaxial strain", "wanted": "its permittivity, soft modes and gap, as a capacitor's dielectric", "series": ["rutile TiO₂, as a (hkl) film at −1% biaxial strain: the film's plane changes", "rutile TiO₂, as a (101) film under biaxial strain: the strain changes"], "method": "Plane-wave PAW DFT in VASP 6.6.1 (a patched build, r10), at 0 K and without spin, in a neutral periodic cell, Ti₈O₁₆. It has a cutoff of 600 eV, mostly the GW potentials, a correction for Pulay stress, and 16 k-points, moved a quarter of a step off Γ. The learned potential PET-MAD searched for distortions from 33 shaken starts, and PBEsol relaxed its lowest minimum. Each functional relaxed the atoms and the lattice itself, and went on downhill wherever a vibration at Γ was unstable, alone or with a strain, whose stiffness was taken from the learned potential. So only distortions with this cell's period were tried. The film is a bulk cell with no surfaces, which can stretch and shear out of its plane. Its strain is counted from the stress-free cell's lattice in the same functional, made tetragonal at its own volume, and is positive in tension. Force constants are by central differences: along all 69 directions in PBEsol, and along the soft and polar ones (14 in r²SCAN+rVV10 and 14 in the LDA) in the others, with PBEsol's between the rest. Optical permittivities and Born charges are by perturbation theory, which VASP doesn't have for meta-GGAs. So each permittivity that is labelled r²SCAN+rVV10 has that functional's structure and forces, but PBEsol's optical part and Born charges on that structure. For fields of 1 MV/cm, the atoms are relaxed at fixed strain under the field's forces on their zero-field Born charges, with the symmetry that the field leaves. Gaps are on a finer mesh through Γ. A hybrid's is for the r²SCAN+rVV10 structure, as PBEsol's gap there plus the hybrid's change from it on a coarse mesh. The dielectric-dependent hybrid is PBE0 with its share of exact exchange set to 1 over PBEsol's mean optical permittivity there. G₀W₀'s gap is likewise PBEsol's plus its change, from PBEsol's orbitals in the primitive cell, with full-frequency screening and the basis extrapolated from cutoffs of 250 and 400 eV.", "definitions": "Permittivities are relative and at fixed strain, for one domain with classical ions at 0 K, and have no part from moving walls, hopping defects or carriers. a, b and c are the conventional axes of the ideal rutile structure, as this cell deforms them. Where it shears them, values along a, b and c are along the three perpendicular directions that lie nearest to them. A mean is a third of the trace. A numerical range is for every force constant being 0.1 eV/Å² stiffer or softer, and a permittivity is given as over a value where a direction that carries a dipole is too flat to resolve. The permittivity between two fields is the change in electric displacement over the change in field, each applied to the relaxed cell. An axis's soft mode is the lowest transverse vibration that gives at least a tenth of the ions' permittivity along it, or else the one that gives most. Where several give about a tenth, a slight change in the forces can change which that is. Even with no strain, a film's plane can split equal vibrations, and so their share. A negative frequency is an imaginary one. A polar distortion is one that allows a polarisation which the ions on their ideal sites wouldn't, and may be only a dopant's off-centring. Shifts are from the nearest ideal sites, less the anions' mean shift. Their polarisation has no part from the electrons, and includes that of the atoms that move around a dopant or vacancy, which isn't ferroelectricity. Space groups hold within 0.012 Å, and coordinations are Hoppe's effective ones. A cell's framework is the bonds of the cations on Ti's sites, up to 1.3 times each one's mean length. The cell counts as its phase while it keeps most of the ideal framework's bonds, gains few others, and keeps roughly its shape, so it may be tilted, distorted, or rebuilt around a dopant.", "known_errors": ["Against measurements, where the first method is judged by marks that were set beforehand. In these checks alone, a cell with any polar distortion counts as having a 1/ε of 0, since none of the measured crystals is ferroelectric.", "1/ε of rutile, anatase, SnO₂ and GeO₂ at room temperature, in r²SCAN+rVV10, PBEsol and the LDA: 7 values are off by a mean 27%, 31% and 21%, or with signs −23%, −31% and −19% (mark 20%). That misses.", "1/ε of rutile, titanates and BaZrO₃ under 50 K, in r²SCAN+rVV10, PBEsol and the LDA: 6 values are off by a mean 32%, 49% and 31%, or with signs −27%, −49% and −2.7% (mark 20%). That misses.", "1/ε between undoped oxides or their axes, in r²SCAN+rVV10, PBEsol and the LDA: 20 changes are off by 23%, 24% and 26% of their mean size (mark 50%); the sign is right in 20, 20 and 20 of 20 (mark 80%). That passes. Scored again afterwards, with each polar cell's own permittivity: 20 changes are off by 24%, 26% and 26% of their mean size; the sign is right in 20, 19 and 20 of 20.", "Anatase's soft mode under strain, with no measurement on strained rutile, in r²SCAN+rVV10, PBEsol and the LDA: 3 changes are off by 113%, 121% and 62% of their mean size (mark 50%); the sign is right in 3, 3 and 3 of 3 (mark 100%). That misses.", "SrTiO₃'s permittivity between ±1 MV/cm at room temperature, from a fit that is probably extrapolated, and which of two directions in rutile a field lowers more, in r²SCAN+rVV10, PBEsol and the LDA: 1 value is off by 39%, 54% and 17%, or with signs 39%, 54% and 17% (mark 30%); the sign is right in 1, 1 and 1 of 1 (mark 100%). That misses.", "Undoped oxides' soft modes at room temperature, in r²SCAN+rVV10, PBEsol and the LDA: 11 values are off by a mean 17%, 27% and 15%, or with signs −14%, −27% and −9% (mark 15%). That misses.", "Lattice constants from rutile to RuO₂, IrO₂ and SnO₂, in r²SCAN+rVV10, PBEsol and the LDA: 6 changes are off by 10%, 17% and 16% of their mean size (mark 20%); the sign is right in 6, 6 and 6 of 6 (mark 100%). That passes.", "Undoped oxides' lattice constants at room temperature, in r²SCAN+rVV10, PBEsol and the LDA: 12 values are off by a mean 0.2%, 0.3% and 1.2%, or with signs −0.2%, −0.3% and −1.2% (mark 0.5%). That passes.", "Undoped oxides' optical permittivity, which for the first method is PBEsol's on its structure, in r²SCAN+rVV10, PBEsol and the LDA: 7 values are off by a mean 15%, 16% and 15%, or with signs 15%, 16% and 15% (mark 10%). That misses.", "Undoped oxides' gaps, mostly optical ones, in HSE06, the dielectric-dependent hybrid, r²SCAN+rVV10, PBEsol and the LDA: 18 values are off by a mean 8%, 6%, 29%, 42% and 40%, or with signs −2.6%, 3.0%, −29%, −42% and −40% (mark 10%); 11 changes are off by 38%, 20%, 38%, 48% and 43% of their mean size (mark 50%); the sign is right in 10, 11, 10, 9 and 10 of 11 (mark 80%). That passes.", "Undoped rutile TiO₂ is much too soft here. Its permittivity in r²SCAN+rVV10 is about 270 along a and 440 along c, against a measured 90 and 167 at room temperature, and 115 and 251 at 4 K (Samara and Peercy). So it probably turns polar too readily with strain or dopants. In PBEsol even the stress-free crystal distorts, by its vibration at (½, ½, ¼), which the real one doesn't.", "A ferroelectric cell's permittivity is that of one frozen domain. So a dopant or strain that makes it more polar can lower it here, and yet raise it at room temperature, by bringing the Curie point nearer. No such permittivity has a check against measurements.", "A finer k-mesh moved a soft mode's force constant by up to 0.1 eV/Å² in rutile, anatase and SrTiO₃, which is about 3% of a permittivity of 100, and 30% of one of 1,000. Equivalent axes can differ by as much. Four cases were repeated whole on finer meshes, which moved their gaps by under 1%.", "In the first 63 repeats in Quantum ESPRESSO, with other potentials, PBEsol's 1/ε differed by a median 3%. Soft crystals differed more: KTaO₃'s permittivity was about 330 here and 2,500 there, and BaO's 109 and 75.", "The learned potential slightly favours polar forms. Of the first 135 cells that were searched again from another seed, two ended lower, by 1 and 4 meV per formula unit. "], "static_permittivity_normal_to_the_film": {"r²SCAN+rVV10": 325, "PBEsol": 710, "LDA": 258}, "static_permittivity_along_a_b_c": {"r²SCAN+rVV10": [210, 193, 307], "PBEsol": [327, 274, 670], "LDA": [170, 157, 251]}, "mean_static_permittivity": {"r²SCAN+rVV10": 237, "PBEsol": 423, "LDA": 193}, "principal_static_permittivities": {"r²SCAN+rVV10": [189, 193, 329], "PBEsol": [266, 274, 730], "LDA": [157, 158, 263]}, "optical_permittivity_along_a_b_c": {"PBEsol on the r²SCAN+rVV10 structure": [7.49, 7.45, 8.79], "PBEsol": [7.44, 7.4, 8.79], "LDA": [7.52, 7.48, 8.81]}, "normal to the film": {"static_permittivity's_numerical_range": {"r²SCAN+rVV10": [305, 348], "PBEsol": [620, 840], "LDA": [245, 272]}, "permittivity_between_fields_of_±1_MV_per_cm": {"r²SCAN+rVV10": 252, "PBEsol": 329, "LDA": 220}, "polarisation_gained_in_each_field_uC_per_cm2": {"r²SCAN+rVV10": [22.2, 22.2], "PBEsol": [29.02, 29.02], "LDA": [19.42, 19.42]}, "energy_stored_in_each_field_J_per_cm3": {"r²SCAN+rVV10": [9.82, 9.82], "PBEsol": [10.47, 10.47], "LDA": [8.95, 8.95]}}, "soft_mode_along_a_b_c_per_cm": {"r²SCAN+rVV10": [116, 134, 116], "PBEsol": [79, 76, 79], "LDA": [131, 146, 131]}, "its_share_of_the_ions'_permittivity": {"r²SCAN+rVV10": [0.6, 0.92, 0.59], "PBEsol": [0.47, 0.12, 0.84], "LDA": [0.64, 0.92, 0.51]}, "the_cell's_lowest_and_highest_optical_vibration_per_cm": {"PBEsol": [32, 810]}, "gap_eV": {"r²SCAN+rVV10": 2.22, "PBEsol": 1.86, "LDA": 1.84, "HSE06": 3.42, "dielectric-dependent hybrid": 3.0, "G₀W₀": 3.55}, "dielectric-dependent_hybrid's_share_of_exact_exchange": 0.126, "space_group": {"r²SCAN+rVV10": "P2_1/c", "PBEsol": "P2_1/c", "LDA": "P2_1/c"}, "a_b_c_A": {"r²SCAN+rVV10": [4.562, 4.538, 2.958], "PBEsol": [4.57, 4.547, 2.946], "LDA": [4.531, 4.506, 2.926]}, "angles_deg": {"r²SCAN+rVV10": [90.0, 89.1, 90.0], "PBEsol": [90.0, 89.1, 90.0], "LDA": [90.0, 89.1, 90.0]}, "volume_per_formula_unit_A3": {"r²SCAN+rVV10": 30.61, "PBEsol": 30.61, "LDA": 29.87}, "mean_polar_shift_of_Ti_along_a_b_c_A": {"r²SCAN+rVV10": [0.0, 0.0, 0.0], "PBEsol": [0.0, 0.0, 0.0], "LDA": [0.0, 0.0, 0.0]}, "as_a_film": {"normal_along_a_b_c": [0.54, 0.0, 0.84], "mean_stress_in_the_plane_GPa": {"r²SCAN+rVV10": -4.2, "PBEsol": -3.8, "LDA": -4.1}, "energy_over_the_stress-free_cell_meV_per_formula_unit": {"r²SCAN+rVV10": 7.8, "PBEsol": 7.1, "LDA": 7.4}}, "what_explains_them_in_r²SCAN+rVV10": {"by_element": {"Ti": {"mean_bond_A": 1.948, "shortest_bond_A": 1.938, "coordination": 6.0, "largest_shift_A": 0.0, "mean_PBEsol_born_charge_along_a_b_c_e": [6.39, 6.34, 7.6]}, "O": {"largest_shift_A": 0.01, "mean_PBEsol_born_charge_along_a_b_c_e": [-3.2, -3.17, -3.8]}}, "framework's_bonds": {"ideal": 48, "lost": 0, "new": 0}, "valence_edge": {"over_the_mean_potential_at_the_oxygen_cores_eV": 122.81, "elements'_shares": {"O": 0.98}}, "conduction_edge": {"over_the_mean_potential_at_the_oxygen_cores_eV": 125.03, "elements'_shares": {"Ti": 0.97}}}, "changes": {"from": "rutile TiO₂, as a (101) film at 0% biaxial strain", "1000 over the static permittivity normal to the film": {"r²SCAN+rVV10": 0.5, "PBEsol": 0.0, "LDA": 0.5, "methods_agree_on_the_sign": "too close to tell"}, "1000 over the mean static permittivity": {"r²SCAN+rVV10": 1.1, "PBEsol": 0.3, "LDA": 1.1, "methods_agree_on_the_sign": "too close to tell"}, "the permittivity between fields of ±1 MV/cm normal to the film": {"r²SCAN+rVV10": -21.0, "PBEsol": -37.0, "LDA": -18.0, "methods_agree_on_the_sign": "yes"}, "the gap, in eV": {"r²SCAN+rVV10": 0.01, "PBEsol": -0.01, "LDA": 0.0, "HSE06": 0.02, "dielectric-dependent hybrid": 0.0, "methods_agree_on_the_sign": "too close to tell"}}, "wholly_in_r²SCAN+rVV10": {"method": "The same structure and force constants, with r²SCAN+rVV10's own optical permittivity and Born charges, from finite fields on a k-mesh of their own. In tests in PBEsol, such meshes made the optical permittivity 2 to 3% too low.", "static_permittivity_along_a_b_c": [198, 183, 289], "optical_permittivity_along_a_b_c": [6.42, 6.36, 7.58]}, "r²SCAN+rVV10_structure": {"cell_A": [[4.562, 4.538, 0.036], [4.562, -4.538, 0.036], [-4.609, 0.0, -5.951]], "fractional_positions": {"Ti": "0.3750 0.8750 0.7500; 0.1250 0.6250 0.2500; 0.8750 0.3750 0.7500; 0.2500 0.2500 0.5000; 0.6250 0.1250 0.2500; 0.0000 0.0000 0.0000; 0.7500 0.7500 0.5000; 0.5000 0.5000 0.0000", "O": "0.3758 0.1784 0.7488; 0.3742 0.5716 0.7512; 0.0534 0.7508 0.4988; 0.4466 0.7492 0.5012; 0.1242 0.3216 0.2512; 0.1258 0.9284 0.2488; 0.1966 0.4992 0.0012; 0.8742 0.0716 0.7512; 0.8758 0.6784 0.7488; 0.5534 0.2508 0.4988; 0.9466 0.2492 0.5012; 0.6258 0.4284 0.2488; 0.3034 0.0008 0.9988; 0.6966 0.9992 0.0012; 0.6242 0.8216 0.2512; 0.8034 0.5008 0.9988"}}, "notes_on_the_results": {"doubts": ["The functionals differ more than twofold on the static permittivity normal to the film."]}, "run_times": ["a search with the learned potential PET-MAD, 2 runs (24 atoms): 63 to 80 s each on 16 vCPUs (AMD EPYC).", "PBEsol relaxation in VASP, 6 runs (24 atoms): 208 to 580 s each on 16 vCPUs (AMD EPYC, Intel Xeon).", "PBEsol forces on displaced atoms in VASP, 10 runs (24 atoms): 512 to 931 s each on 16 vCPUs (AMD EPYC, Intel Xeon).", "r²SCAN+rVV10 relaxation in VASP, 2 runs (24 atoms): 946 to 1,492 s each on 16 vCPUs (AMD EPYC).", "PBEsol permittivity and Born charges by perturbation theory in VASP, 3 runs (24 atoms): 891 to 1,226 s each on 16 vCPUs (AMD EPYC).", "r²SCAN+rVV10 forces on displaced atoms in VASP, 5 runs (24 atoms): 688 to 1,017 s each on 16 vCPUs (AMD EPYC, Intel Xeon).", "r²SCAN+rVV10 relaxation under constant forces in VASP, 2 runs (24 atoms): 754 to 2,168 s each on 16 vCPUs (AMD EPYC).", "r²SCAN+rVV10 levels on a fine mesh in VASP (24 atoms): 488 s on 16 vCPUs (AMD EPYC).", "PBEsol relaxation under constant forces in VASP (24 atoms): 637 s on 16 vCPUs (AMD EPYC).", "PBEsol levels on a fine mesh in VASP, 3 runs (24 atoms): 225 to 295 s each on 16 vCPUs (AMD EPYC).", "LDA relaxation in VASP, 2 runs (24 atoms): 349 to 877 s each on 16 vCPUs (AMD EPYC).", "LDA forces on displaced atoms in VASP, 2 runs (24 atoms): 286 to 673 s each on 16 vCPUs (AMD EPYC, Intel Xeon).", "LDA permittivity and Born charges by perturbation theory in VASP (24 atoms): 783 s on 16 vCPUs (AMD EPYC).", "LDA relaxation under constant forces in VASP (24 atoms): 383 s on 16 vCPUs (AMD EPYC).", "LDA levels on a fine mesh in VASP (24 atoms): 202 s on 16 vCPUs (Intel Xeon).", "HSE06 single point in VASP, 2 runs (24 atoms): 667 to 676 s each on 32 vCPUs (AMD EPYC).", "dielectric-dependent hybrid single point in VASP (24 atoms): 319 s on 32 vCPUs (Intel Xeon).", "r²SCAN+rVV10 permittivity and Born charges in finite fields in VASP (24 atoms): 920 s on 32 vCPUs (AMD EPYC).", "PBEsol levels corrected by G₀W₀ in VASP (6 atoms): 1,457 s on 32 vCPUs (AMD EPYC)."]}